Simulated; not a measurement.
{"formula": "Ca2Ag3Ga4Al", "space_group": "P-4m2", "property": "orbital make-up of the electronic states", "method": {"name": "r²SCAN, with Löwdin's projections of the states", "program": "our DFT code", "known_error": "In our tests on 61 crystals, our DFT code and VASP agreed within 0.05 eV on a centre and 1 point on a share nine times in ten, but another choice of orbitals often changes a share by 10 to 60% of itself, and typically moves a centre by 0.1 eV, or by 0.3 for an early metal's d and 0.7 for a metal's p."}, "notes": ["Our DFT code projects the states on free atoms' orbitals, made orthogonal by Löwdin's method, and our own script averages over energy, so counts and shares are approximate.", "A shell's centre is the mean energy of the middle 80% of its filled states, over all its element's atoms, and its marks are the means around their 10% and 90% points. Its count includes its share of the bonds, so a formally empty shell has one too.", "Energies are from the Fermi level, and states are counted down to −12 eV, or −17 for Ga 4s, Ga 4p and Al 3p. A shell may have gaps between its marks, so its centre is a mean and needn't be a level. Weight in a distant band can pull a mark far out, and the centre too.", "Densities of states are of both spins, and are converged to about 5%, except beside narrow peaks and in dips. Those at the Fermi level are averaged over about 0.1 eV, so beside a steep edge they take in its tail.", "The rest of the states lies in shells that aren't named, such as most elements' outer s, or in no orbital, as between the atoms. Most metals' empty p shells aren't projected on, so their neighbours' counts and shares take in part of that weight.", "The empty d shell of Ca is projected on for the shares, and not for the counts.", "The d shell of Ca is wide enough to take in part of the neighbours' states, so its weight at the Fermi level can be too high."], "structure": {"cell": {"a": 4.203, "c": 11.468}, "sites": [["Ca", "2g", 0, 0.5, 0.2471], ["Ag", "1a", 0, 0, 0], ["Ag", "2g", 0, 0.5, 0.6405], ["Ga", "1c", 0.5, 0.5, 0.5], ["Ga", "1d", 0, 0, 0.5], ["Ga", "2g", 0, 0.5, 0.8622], ["Al", "1b", 0.5, 0.5, 0]], "relaxed_in": "r²SCAN", "starting_structure": "a calculated one from the Alexandria database"}, "values": {"filled_shells": {"Ag 4d": {"electrons_per_atom": 9.7, "centre_eV": -5.41, "lower_mark_eV": -6.2, "upper_mark_eV": -4.4}, "Ga 4s": {"electrons_per_atom": 1.3, "centre_eV": -6.3, "lower_mark_eV": -8.9, "upper_mark_eV": -1.7}, "Ga 4p": {"electrons_per_atom": 2.6, "centre_eV": -2.65, "lower_mark_eV": -6.6, "upper_mark_eV": -0.4}, "Al 3p": {"electrons_per_atom": 2.3, "centre_eV": -3.49, "lower_mark_eV": -7.7, "upper_mark_eV": -0.6}}, "states_at_the_fermi_level_per_eV_per_atom": 0.41, "mean_states_per_eV_per_atom_in_ranges_from_the_fermi_level": {"−1.5 to 0 eV": 0.42, "−0.3 to 0 eV": 0.42, "0 to 0.3 eV": 0.39, "0 to 1.5 eV": 0.29}, "shares_at_the_fermi_level_percent": {"Ga 4p": 55, "Ca 3d": 18, "Al 3p": 7, "Ag 4d": 6, "Ga 4s": 5, "the rest": 10}, "states_at_the_fermi_level_per_eV_per_atom_of_its_element": {"Ca 3d": 0.37, "Ag 4d": 0.081, "Ga 4s": 0.049, "Ga 4p": 0.57, "Al 3p": 0.27}}, "ground_state": {"method": "r²SCAN", "program": "our DFT code", "energy_above_hull_meV_per_atom": 61, "magnetic_order": "none"}, "notes_on_the_results": {"notes": ["Within 1.5 eV of the Fermi level the density of states, per eV and atom and averaged over about 0.1 eV, is highest (0.48) at −0.85 eV. It stays above half of that from −2.53 to +0.93 eV, which reaches beyond those 1.5 eV. Within 1.5 eV of the Fermi level it is lowest (0.18) at +1.05 eV."]}, "run_times": {"this_property": ["Our DFT code, r²SCAN single point with density of states, 2 runs (10 atoms, 243 k-points, 1,536-point k-mesh for the density of states): 29 to 30 s each on 16 vCPUs (AMD EPYC).", "Of these, the runs added for the analysis of the shells (methods run: r²SCAN) used 7.7 vCPU-minutes.", "Of these, the runs added for the analysis of the Fermi level (methods run: r²SCAN) used 8.0 vCPU-minutes.", "A calculation may also rest on runs that weren't added for it."]}}